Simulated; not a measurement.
{"formula": "AgCuScSe3", "space_group": "Cmcm", "property": "plasma frequency and Fermi velocity", "method": {"name": "r²SCAN+rVV10", "program": "The DFT code and BoltzTraP2 26.3.1", "known_error": "In our tests on 28 metals, its plasma frequencies missed the measured ones by 13% in the median and were mostly too high, most of all in the magnets Fe and FeSn, at 1.7 and 2.6 times the measured."}, "notes": ["BoltzTraP2 interpolated the bands from 404 irreducible k-points. The sums over the Fermi surface are at 300 K, without spin–orbit coupling. The plasma frequency is Drude's, unscreened. All electrons are taken to have one mean free path λ, which isn't calculated. Correlations that make electrons heavier are left out."], "values": {"plasma_frequency_eV": 2.59, "rms_fermi_velocity_1e5_m_per_s": 3.15, "resistivity_times_mean_free_path_1e-16_ohm_m2": 24.3, "lowest_plasma_frequency_eV": 1.31, "highest_plasma_frequency_eV": 3.43, "resistivity_times_mean_free_path_along_best_axis_1e-16_ohm_m2": 13.7, "resistivity_times_mean_free_path_along_worst_axis_1e-16_ohm_m2": 112}, "structure": {"cell": {"a": 3.737, "b": 12.91, "c": 10.078}, "sites": [["Ag", "4c", 0, 0.218, 0.25], ["Cu", "4c", 0, 0.5268, 0.25], ["Sc", "4a", 0, 0, 0], ["Se", "4c", 0, 0.907, 0.25], ["Se", "8f", 0, 0.3592, 0.5626]], "relaxed_in": "r²SCAN+rVV10", "starting_structure": "a calculated one from the Open Quantum Materials Database"}, "ground_state": {"method": "r²SCAN+rVV10", "program": "dft", "energy_above_hull_meV_per_atom": 97, "magnetic_order": "none"}, "notes_on_the_results": {"notes": ["The plasma frequency is 3.43 eV along a, 2.59 along c and 1.31 along b, with a root mean square of 2.59. On their own k-mesh, these sums have 0.53 states per eV and atom at the Fermi level.", "The resistivity times λ is 13.7 × 10⁻¹⁶ Ω m² along a, 24.0 along c and 112 along b, with a harmonic mean of 24.3."]}, "run_times": {"this_property": ["r²SCAN+rVV10 single point with band energies, 5 runs (12 atoms, 180 k-points): from 20 s (bands at 68 k-points) to 44 s (bands at 404 k-points) on 16 vCPUs (Intel Xeon), summing to 2.7 min.", "BoltzTraP2, band interpolation and Boltzmann transport, 3 runs (12 atoms, 6 bands): from 4 s (68 irreducible k-points) to 5 s (404 irreducible k-points) on 4 vCPUs (AMD EPYC), summing to 13 s.", "Together these used 44 vCPU-minutes."]}}